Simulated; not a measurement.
{"material": "amorphous SiO₂/largely crystalline HfO₂ with an oxide layer of 75% Ce and 25% Sr", "family": "dipole layers between amorphous silica and largely crystalline hafnia", "design": {"dopant": "Sr", "codopant": "Ce", "share": 75}, "added_cations_1e14_per_cm2": {"Ce": 5.44, "Sr": 1.81}, "method": "Learned potentials made this structure. NEP89 quenched the two films, and PET-MAD relaxed them, and then, with every mass set to 25 u, melted the middle of the stack at 5000 K, held it at 3200 K for 4.5 ps, cooled it to 1400 K in 9 ps and then to 100 K, and relaxed it. r²SCAN at 500 eV (PAW, Γ point, dipole correction) then relaxed it for up to 12 steps, towards 0.12 eV/Å. Atoms tagged 0 stayed where the potentials put them, and those tagged 2 moved as one body. The undoped stacks' and crystalline oxides' values were calculated beforehand in the DFT code, with the same PAW files. A threshold shift is the vacuum step of a blank, which is the same stack with a layer of HfO₂, less this stack's.", "check_against_measurements": "This method missed its check: for six elements, differences between mean shifts were 0.32 V off, where 0.25 was allowed and predicting no change gives 0.44. That supports a large change's direction, and not its size. The other quantities are unchecked. No measured shift was compared for Ce. Measured with Sr alone, in other stacks: the most negative of five caps of unknown dose (Kirsch et al., Applied Physics Letters, 2008), whose shifts were 0.25 to 0.6 V in size (Sivasubramani et al., VLSI Symposium 2007).", "limits": "There is no silicon channel, gate metal or fixed charge, and the layer was put at the interface by hand. The potentials have no explicit long-range electrostatics. PET-MAD's energies favour large dipoles more than r²SCAN's do, so it probably exaggerates differences between layers. The slab's free faces can set its gap. The melt's height is fixed by an assumed volume for each oxide, which the added thickness mostly repeats.", "note": "This is one small glass. Its step scatters from glass to glass by 0.6 to 1.2 V, depending on the layer, so only the mean of many is a prediction. A state's shares are as the DFT code divides it among the atoms, and another division would give other shares.", "zero_of_the_shifts": "The blank only adds HfO₂ to HfO₂, which should shift nothing, yet its vacuum step lies 0.26 ± 0.05 V from that of the stack with no layer, for an unknown cause. So the zero of these shifts is unsure by about that much, and those from the blank were mostly more negative than the measured ones.", "threshold_shift_of_all_cells_V": {"mean": -0.599, "standard_error": 0.063, "cells": 122, "mean_from_the_stack_with_no_layer": -0.347}, "r2SCAN": {"vacuum_step_hafnia_less_silica_eV": 0.507, "slab_gap_eV": 1.47, "highest_filled_state_shares": {"O": 0.95, "Si": 0.0, "Hf": 0.05, "Sr": 0.0, "Ce": 0.0}, "lowest_empty_state_shares": {"O": 0.04, "Si": 0.0, "Hf": 0.0, "Sr": 0.0, "Ce": 0.96}, "threshold_shift_V": -2.151, "largest_force_left_eV_per_angstrom": 0.1, "dopants": {"Ce": {"effective_coordination_number": 4.16, "oxygen_bond_angstrom": 2.163, "share_of_its_oxygens_on_Si": 0.25, "share_of_its_oxygens_on_Hf": 0.55}, "Sr": {"effective_coordination_number": 4.71, "oxygen_bond_angstrom": 2.462, "share_of_its_oxygens_on_Si": 0.89, "share_of_its_oxygens_on_Hf": 0.33}}, "Si_O_Si_bridges": 40, "oxygens_on_one_Si": 16, "O_O_bonds": 0}, "structure_from_the_learned_potentials": {"cell_angstrom": [10.5, 10.5, 29.0], "elements": "O O O O O O Si Si Si O O O Si O Si Si Si Si O O O O O Si O O O Si O O Si O O O Si O O O Si O O Si O O O O O Si Si O Si O O O O O Si O O Si O Si O Si Si Si O O Si O O O O Hf Hf O Hf Hf O O Hf O O O Hf O O O O O O O Hf O Hf O O O O O Hf Hf O O O Hf Hf Hf O Hf O Hf O O O Hf O Hf O O O O O Hf O O O O O Hf O O Hf O Hf O O O Hf O O Hf Hf O O Sr O O O O Ce O O Ce O O Ce O Ce Sr O O O O Ce Ce", "tags": "1100110000001101000110000111010110110110110000010000101110000101010101111222211212222121212221212122212221121111211212122121111222121111111122121111111111111111111111", "positions_angstrom": [[8.461, 9.408, 9.554], [2.925, 5.365, 10.383], [2.245, 6.961, 5.8], [9.739, 0.756, 5.013], [1.59, 1.026, 10.937], [4.286, 8.929, 12.813], [4.377, 3.445, 6.581], [8.325, 4.834, 6.362], [2.793, 5.748, 6.728], [3.972, 4.904, 5.949], [1.731, 2.239, 8.651], [9.006, 8.667, 5.341], [4.388, 2.956, 12.289], [5.515, 9.382, 20.411], [6.05, 4.673, 8.589], [2.527, 7.748, 16.855], [5.438, 9.182, 6.417], [8.047, 7.608, 6.138], [8.058, 1.578, 6.784], [3.947, 4.497, 12.618], [3.8, 7.809, 10.411], [2.16, 9.079, 7.55], [0.265, 2.458, 6.59], [9.608, 6.411, 8.372], [4.755, 3.789, 8.141], [6.982, 3.901, 9.679], [1.28, 4.532, 12.428], [0.857, 10.096, 11.091], [3.973, 8.956, 5.742], [9.864, 6.669, 12.612], [6.451, 1.424, 6.662], [8.064, 4.833, 11.864], [5.874, 10.116, 10.402], [10.213, 9.863, 7.22], [8.7, 6.306, 11.591], [3.613, 2.59, 10.847], [1.187, 9.284, 5.143], [5.455, 6.03, 9.321], [7.781, 10.176, 15.453], [9.506, 5.06, 7.474], [9.14, 6.298, 9.923], [2.643, 5.242, 12.022], [5.422, 9.258, 8.06], [1.712, 4.614, 7.2], [3.032, 2.526, 6.467], [6.487, 8.022, 6.011], [5.645, 2.652, 5.949], [3.827, 6.413, 9.567], [9.346, 2.083, 5.924], [3.34, 6.514, 8.041], [2.411, 8.58, 6.014], [6.914, 4.845, 7.208], [8.419, 2.272, 11.555], [8.411, 7.38, 7.747], [0.702, 9.445, 9.653], [9.985, 10.236, 11.882], [2.663, 1.675, 9.908], [0.404, 7.352, 8.144], [8.251, 6.157, 5.424], [1.647, 2.975, 7.222], [6.047, 0.08, 5.858], [3.218, 8.171, 11.942], [5.942, 1.275, 8.194], [7.38, 3.471, 11.25], [10.173, 9.781, 5.599], [5.181, 0.131, 9.069], [8.738, 3.546, 5.44], [3.631, 0.54, 9.232], [0.667, 8.96, 8.164], [5.982, 3.038, 11.95], [1.833, 9.09, 11.96], [5.516, 4.77, 16.223], [2.158, 9.564, 20.316], [2.088, 4.384, 22.455], [9.085, 4.378, 22.461], [0.336, 0.243, 22.163], [0.342, 6.968, 23.556], [7.042, 8.274, 19.802], [9.81, 8.857, 17.89], [7.34, 5.493, 22.176], [0.505, 8.354, 19.63], [7.34, 0.244, 22.17], [5.591, 5.824, 23.987], [0.321, 2.965, 21.972], [3.838, 1.715, 23.556], [8.5, 0.669, 16.505], [2.086, 0.575, 23.973], [4.38, 1.871, 18.499], [5.585, 3.012, 23.94], [1.99, 4.065, 15.275], [2.097, 8.268, 23.919], [3.856, 8.217, 21.967], [0.333, 1.716, 23.555], [1.954, 8.827, 18.006], [3.846, 6.97, 23.555], [4.012, 7.318, 17.514], [9.092, 8.265, 23.933], [9.159, 4.137, 20.373], [2.092, 5.828, 23.979], [2.08, 3.014, 23.922], [5.592, 9.63, 22.451], [9.385, 1.334, 13.105], [9.088, 0.57, 23.981], [3.841, 0.244, 22.161], [5.596, 8.266, 23.931], [7.523, 3.178, 19.87], [8.948, 0.224, 18.491], [5.591, 4.379, 22.464], [0.476, 3.737, 18.294], [3.775, 3.204, 19.847], [2.013, 4.214, 20.383], [5.464, 5.807, 18.02], [5.583, 0.57, 23.978], [2.185, 6.997, 19.873], [2.266, 1.777, 19.911], [7.336, 1.716, 23.563], [0.422, 0.78, 18.548], [9.087, 9.629, 22.454], [7.105, 4.468, 18.284], [9.095, 5.822, 23.985], [3.846, 2.965, 21.974], [0.237, 0.126, 14.269], [3.844, 5.492, 22.171], [2.492, 0.491, 18.357], [1.663, 6.385, 17.009], [5.618, 3.927, 20.358], [2.765, 1.29, 16.529], [9.079, 3.013, 23.938], [7.334, 2.963, 21.978], [2.09, 9.634, 22.447], [10.287, 6.555, 19.004], [0.338, 5.49, 22.17], [5.746, 0.562, 17.59], [10.481, 6.874, 15.168], [0.331, 2.571, 19.858], [7.106, 9.772, 18.457], [6.174, 10.008, 15.762], [4.232, 9.859, 18.253], [3.781, 8.299, 19.652], [5.371, 6.931, 19.773], [0.336, 8.215, 21.97], [7.344, 6.97, 23.562], [1.496, 5.396, 18.738], [7.346, 8.214, 21.972], [7.2, 7.106, 18.032], [6.526, 9.445, 12.679], [7.504, 7.424, 11.634], [7.203, 1.87, 18.308], [5.667, 2.087, 16.107], [3.651, 4.618, 18.324], [7.384, 3.416, 16.396], [2.677, 6.779, 12.574], [2.353, 8.447, 15.416], [0.177, 8.62, 14.054], [8.826, 4.976, 16.004], [9.064, 9.233, 20.244], [3.702, 3.255, 15.996], [8.535, 8.753, 15.201], [9.161, 6.984, 17.006], [3.551, 10.413, 14.65], [9.0, 1.623, 19.991], [4.06, 2.051, 13.561], [7.843, 0.479, 13.98], [9.561, 2.964, 14.195], [7.099, 8.236, 9.599], [0.141, 4.779, 14.307]]}, "structure_after_r2SCAN": {"cell_angstrom": [10.5, 10.5, 29.0], "elements": "O O O O O O Si Si Si O O O Si O Si Si Si Si O O O O O Si O O O Si O O Si O O O Si O O O Si O O Si O O O O O Si Si O Si O O O O O Si O O Si O Si O Si Si Si O O Si O O O O Hf Hf O Hf Hf O O Hf O O O Hf O O O O O O O Hf O Hf O O O O O Hf Hf O O O Hf Hf Hf O Hf O Hf O O O Hf O Hf O O O O O Hf O O O O O Hf O O Hf O Hf O O O Hf O O Hf Hf O O Sr O O O O Ce O O Ce O O Ce O Ce Sr O O O O Ce Ce", "tags": "1100110000001101000110000111010110110110110000010000101110000101010101111222211212222121212221212122212221121111211212122121111222121111111122121111111111111111111111", "positions_angstrom": [[8.482, 9.51, 9.376], [2.931, 5.377, 10.322], [2.245, 6.961, 5.8], [9.739, 0.756, 5.013], [1.609, 1.044, 10.931], [4.308, 8.939, 12.795], [4.377, 3.445, 6.581], [8.325, 4.834, 6.362], [2.793, 5.748, 6.728], [3.972, 4.904, 5.949], [1.731, 2.239, 8.651], [9.006, 8.667, 5.341], [4.411, 3.016, 12.181], [5.464, 9.795, 20.047], [6.05, 4.673, 8.589], [2.553, 7.977, 16.601], [5.438, 9.182, 6.417], [8.047, 7.608, 6.138], [8.058, 1.578, 6.784], [3.994, 4.562, 12.515], [3.813, 7.825, 10.403], [2.16, 9.079, 7.55], [0.265, 2.458, 6.59], [9.608, 6.411, 8.372], [4.755, 3.789, 8.141], [7.01, 3.909, 9.625], [1.27, 4.519, 12.283], [0.867, 10.115, 11.08], [3.973, 8.956, 5.742], [9.884, 6.639, 12.543], [6.451, 1.424, 6.662], [7.969, 4.892, 11.84], [5.907, 10.112, 10.398], [10.213, 9.863, 7.22], [8.694, 6.312, 11.554], [3.641, 2.636, 10.754], [1.187, 9.284, 5.143], [5.475, 6.046, 9.308], [7.757, 10.5, 15.201], [9.506, 5.06, 7.474], [9.141, 6.3, 9.909], [2.634, 5.252, 11.949], [5.422, 9.258, 8.06], [1.712, 4.614, 7.2], [3.032, 2.526, 6.467], [6.487, 8.022, 6.011], [5.645, 2.652, 5.949], [3.852, 6.436, 9.556], [9.346, 2.083, 5.924], [3.34, 6.514, 8.041], [2.411, 8.58, 6.014], [6.914, 4.845, 7.208], [8.531, 2.385, 11.36], [8.411, 7.38, 7.747], [0.714, 9.448, 9.65], [10.002, 10.252, 11.885], [2.674, 1.681, 9.885], [0.404, 7.352, 8.144], [8.251, 6.157, 5.424], [1.647, 2.975, 7.222], [6.047, 0.08, 5.858], [3.228, 8.178, 11.94], [5.942, 1.275, 8.194], [7.401, 3.506, 11.181], [10.173, 9.781, 5.599], [5.19, 0.128, 9.077], [8.738, 3.546, 5.44], [3.637, 0.527, 9.232], [0.667, 8.96, 8.164], [6.018, 3.032, 11.888], [1.854, 9.115, 11.938], [5.502, 5.041, 16.027], [2.129, 9.937, 19.944], [2.045, 4.796, 22.11], [9.042, 4.79, 22.116], [0.293, 0.654, 21.818], [0.298, 7.379, 23.211], [6.981, 8.653, 19.507], [9.748, 9.188, 17.56], [7.296, 5.905, 21.831], [0.455, 8.699, 19.296], [7.296, 0.656, 21.825], [5.547, 6.236, 23.642], [0.277, 3.376, 21.627], [3.794, 2.126, 23.211], [8.488, 1.002, 16.21], [2.043, 0.986, 23.628], [4.388, 2.157, 18.292], [5.541, 3.424, 23.595], [1.966, 4.362, 14.974], [2.053, 8.679, 23.574], [3.812, 8.628, 21.623], [0.289, 2.128, 23.21], [1.898, 9.094, 17.664], [3.803, 7.381, 23.21], [4.027, 7.599, 17.29], [9.048, 8.677, 23.588], [9.133, 4.523, 20.024], [2.049, 6.24, 23.634], [2.036, 3.426, 23.577], [5.548, 10.041, 22.106], [9.453, 1.56, 12.983], [9.044, 0.981, 23.636], [3.797, 0.656, 21.816], [5.553, 8.678, 23.586], [7.514, 3.549, 19.542], [8.923, 0.575, 18.208], [5.547, 4.79, 22.119], [0.42, 4.07, 17.945], [3.722, 3.537, 19.548], [1.959, 4.562, 20.048], [5.449, 6.0, 17.922], [5.539, 0.981, 23.634], [2.131, 7.341, 19.563], [2.208, 2.136, 19.601], [7.292, 2.127, 23.218], [0.386, 1.102, 18.242], [9.044, 10.04, 22.109], [7.209, 4.827, 17.942], [9.051, 6.234, 23.64], [3.802, 3.377, 21.63], [0.331, 0.494, 14.165], [3.8, 5.903, 21.826], [2.44, 0.804, 18.105], [1.759, 6.578, 16.68], [5.576, 4.431, 19.911], [2.754, 1.636, 16.285], [9.035, 3.424, 23.594], [7.29, 3.374, 21.633], [2.046, 10.045, 22.103], [10.242, 6.907, 18.653], [0.294, 5.902, 21.825], [5.711, 0.891, 17.341], [10.434, 7.215, 15.057], [0.289, 2.932, 19.541], [7.094, 10.104, 18.117], [6.152, 10.3, 15.48], [4.169, 10.158, 17.867], [3.745, 8.625, 19.336], [5.333, 7.289, 19.548], [0.292, 8.627, 21.625], [7.3, 7.381, 23.217], [1.432, 5.732, 18.437], [7.302, 8.626, 21.628], [7.098, 7.435, 17.791], [6.581, 9.338, 12.79], [7.542, 7.465, 11.598], [7.179, 2.22, 17.997], [5.623, 2.368, 15.829], [3.591, 4.894, 18.009], [7.344, 3.725, 16.05], [2.66, 6.78, 12.536], [2.358, 8.675, 15.147], [0.256, 8.963, 14.06], [8.722, 5.329, 15.618], [9.023, 9.62, 19.91], [3.665, 3.559, 15.759], [8.458, 9.046, 14.936], [8.988, 7.291, 16.76], [3.683, 10.607, 14.567], [8.966, 1.995, 19.691], [4.005, 2.155, 13.444], [7.836, 0.728, 13.704], [9.454, 3.2, 14.052], [7.152, 8.324, 9.595], [0.105, 5.035, 14.159]]}, "run_times": ["melt and quench of 2 cells with the learned potential PET-MAD, 64 runs (166 atoms): 2,033 to 5,588 s each on 4 vCPUs (AMD EPYC, Intel Xeon).", "r²SCAN relaxation, 128 runs (166 atoms): 487 to 14,001 s each on 16 vCPUs (AMD EPYC, Intel Xeon).", "HSE06 single point, 4 runs (166 atoms): 531 to 1,068 s each on 16 vCPUs (AMD EPYC, Intel Xeon)."]}